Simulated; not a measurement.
{"formula": "BaSe", "space_group": "R3m", "property": "relaxed structure and formation energy", "method": {"name": "r²SCAN+rVV10", "program": "dft"}, "notes": ["A learned potential took the relaxation's first steps, and DFT finished it. No distortion of lower symmetry was looked for, except any that an order of spins or orbitals brings, so the crystal may be unstable against one.", "The hull is built from a list of measured and predicted phases of these elements, in the same method. Most of those were relaxed by a learned potential and then loosely by DFT, which in a few left the potential's cell as it was.", "A label such as Ba1 counts that element's sites, in the structure's order.", "The formation energy is relative to bcc Ba and trigonal Se.", "The gap in r²SCAN+rVV10 is typically 20 to 30% too narrow, by our tests."], "structure": {"cell": {"a": 4.562, "c": 23.98}, "sites": [["Ba", "3a", 0, 0, 0], ["Ba", "3a", 0, 0, 0.1688], ["Se", "3a", 0, 0, 0.4167], ["Se", "3a", 0, 0, 0.5852]], "relaxed_in": "r²SCAN+rVV10", "before_relaxation": {"source": "a calculated one from the Alexandria database", "space_group": "R3m", "cell": {"a": 4.63, "c": 24.137}, "sites": [["Ba", "3a", 0, 0, 0], ["Ba", "3a", 0, 0, 0.1689], ["Se", "3a", 0, 0, 0.4169], ["Se", "3a", 0, 0, 0.5851]]}}, "values": {"formation_energy_eV_per_atom": -2.315, "energy_above_hull_meV_per_atom": 80, "cohesive_energy_eV_per_atom": 4.78, "band_gap_eV": 2.35, "gap_is_direct": false, "least_direct_gap_eV": 2.66, "density_g_per_cm3": 4.99, "volume_Å3_per_atom": 36.02, "magnetic_order": "none", "dimensions_of_bonding": 3, "is_polar": true, "nearest_neighbours_Å": {"Ba–Se": 3.28}, "neighbours": {"Ba1": "6 Se (3 at 3.28 and 3 at 3.31 Å) [BaSe₆ octahedron]", "Ba2": "6 Se (3 at 3.30 and 3 at 3.34 Å) [BaSe₆ trigonal prism]", "Se1": "6 Ba (3 at 3.31 and 3 at 3.34 Å)", "Se2": "6 Ba (3 at 3.28 and 3 at 3.30 Å)"}, "lowest_mixture_of_other_formulas": [{"formula": "Ba6Se5", "space_group": "C2/m", "share_of_atoms": 0.688, "formation_energy_eV_per_atom": -2.138, "structure_is_from": "Alexandria"}, {"formula": "Ba2Se3", "space_group": "P-1", "share_of_atoms": 0.312, "formation_energy_eV_per_atom": -1.873, "structure_is_from": "Alexandria"}], "energy_above_that_mixture_meV_per_atom": -260}, "measured": ["Measured on BaSe (Fm-3m): band gap 3.58 eV.", "Measured on BaSe (phase not stated): band gap 3.42 eV (2 K, indirect, X-Γ).", "Measured on BaSe (Fm-3m): band gap 3.7 eV.", "Measured on BaSe (Fm-3m): cohesive energy 800 kJ/mol, or 4.15 eV per atom (heats of formation).", "Measured on BaSe (Fm-3m): cohesive energy 186 kcal/mol (six-coordinate structure).", "Measured on BaSe (Fm-3m): cohesive energy 4.15 eV per atom (heats of formation).", "Measured on BaSe (cubic, Fm-3m): density 5.02 g/cm³ (298 K).", "Measured on BaSe (Fm-3m): formation enthalpy -89 kcal/mol (298.15 K).", "Measured on BaSe (NaCl structure, Fm-3m): smallest direct gap 3.66 eV (2 K, at X).", "Measured on BaSe (phase not stated): smallest direct gap 3.66 eV (2 K, at X).", "Measured on BaSe (Fm-3m): volume 35.94 Å³/atom (diffraction)."], "notes_on_the_results": {"notes": ["Through its 6 Se, each Ba shares a face with 1 Ba, edges with 9 Ba, and corners with 9 Ba (Ba–Se–Ba 133 to 179°).", "The crystal lies 80 meV per atom above another structure of this formula, a measured one (COD 9008601) in space group Fm-3m. That structure has a formation energy of −2.395 eV per atom and 36.0 Å³ per atom, and is listed with 2 atoms in its primitive cell. On its own mesh of k-points, that structure's gap is 2.3 eV in r²SCAN+rVV10.", "No moments survive from a start with parallel spins.", "The band gap is indirect, from Γ to the zone-boundary point k = (0, 0.5, 1). The least direct gap lies at the zone-boundary point k = (0, 0.5, 1). Here k is in the reciprocal axes of the conventional cell."], "on_the_method": {"known_error": "On compounds with a large volume per atom in our tests, it missed measured formation enthalpies by 0.06 eV per atom and volumes by 1.7% on average. Its competing phases and elements may have used any of our builds. Put on one zero, their energies agreed within 0.13 meV per atom in nine of ten, but about one magnetic run in fifty ended in another state."}}, "run_times": {"relaxation_and_ground_state": ["The learned potential PET-MAD, first guess at the structure, which DFT may not use (4 atoms): 12 s on 4 vCPUs (AMD EPYC).", "r²SCAN+rVV10 single point (4 atoms, 64 k-points, spin-polarised): 8 s on 4 vCPUs (AMD EPYC).", "r²SCAN+rVV10 relaxation, 2 runs (4 atoms): 12 s (64 k-points, 5 steps) and 12 s (256 k-points, 2 steps) on 4 vCPUs (AMD EPYC).", "r²SCAN+rVV10 single point with band energies, 2 runs (4 atoms, 64 k-points): 4 s (bands at 9 k-points) and 7 s (bands at 48 k-points) on 4 vCPUs (AMD EPYC).", "Together these used 3.7 vCPU-minutes."]}}